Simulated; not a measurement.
{"material": "Ta₂B on AlAs(001)", "family": "metallic compounds on III–V and II–VI semiconductors", "design": {"semiconductor": "AlAs", "face": "(001)", "contact": "Ta2B"}, "name": "Ta₂B on AlAs(001)", "semiconductor": "AlAs", "semiconductor_face": "(001)", "contact": "Ta2B", "contact_structure": "relaxed from COD 1511330", "contact_space_group": "I4/mcm", "spin": "none, so any magnetic order is left out", "terminating_element": null, "segregated_element": null, "method": "Periodic cells of alternating semiconductor and contact, each with two interfaces and its own orientation of the contact, which takes the strain. The learned potential PET-MAD chose each cell's endings and arrangement. Our DFT code then relaxed all but the semiconductor's middle in r²SCAN (PAW, 480 eV). A barrier joins r²SCAN's Fermi level to the bulk's HSE06 band edges through the electrostatic potential in that middle, with spin–orbit coupling in the valence edge. It and the interface energy are means of the cell's two interfaces. The interface energy is against the bulk semiconductor and the strained contact, whose strain energy is the learned potential's, at the chemical potentials given, and against the pure element for any added atoms. A relaxation has settled once its forces are under 0.12 eV/Å and the next step promises under 0.03 eV, or once they are under 0.35 eV/Å and two steps have gained under 0.03 eV.", "check_against_measurements": {"summary": "This method failed its comparison with measurements on such contacts. Against 47 published barriers of cleanly laid contacts on III–V crystals, nearly all pure metals and two on an antimony-covered face, it was 0.30 eV off (root mean square), and 0.19 eV too low on average. The difference between two contacts on one crystal was 0.22 eV off, which is worse than the 0.17 eV of predicting none, though the difference between two semiconductors under one metal did beat that. These compounds, the ordered alloys and interface energies are unchecked. So these values are this method's, and aren't known to be a real contact's.", "properties": {}}, "notes": ["arsenic's chemical potential is against its layers as r²SCAN relaxed them, which lie much further apart than in grey arsenic", "every interface is clean and at 0 K; the search lets the outer 3 to 4 Å of each crystal mix, which for a reactive metal can take up most or all of the contact, as that may be only 11 Å thick", "the search is short and can miss the lowest arrangement, and the barriers have no image lowering or band bending", "the k-mesh is shifted to leave out the zone's centre, so states at a band's very edge aren't sampled; a negative barrier means that the Fermi level lies in the band, and its size is rough", "VASP supplied the band edges' small steps from the k-mesh to the true extrema, and the spin–orbit shift"], "caution": "Some of these results are doubtful; see the notes after them.", "electron_barrier_eV": 0.73, "hole_barrier_eV": 1.27, "hse06_band_gap_eV": 1.99, "interface_energy_J_per_m2": 1.48, "values_are": "means over the cells", "cells_without_a_result": 0, "barrier_standard_error_eV": 0.11, "barrier_standard_error_is": "from the difference between a cell's two interfaces", "chemical_potentials_against_the_elements_eV": {"Al": -0.63, "As": -0.63, "Ta": -0.44, "B": -0.88}, "cells": [{"contact_face": "(001)", "contact_strains_percent": [-1.9, -1.9], "area_angstrom2": 64.4, "formula": "Al32As36B20Ta48", "electron_barrier_eV": 0.68, "hole_barrier_eV": 1.32, "interface_energy_J_per_m2": 1.3, "k_mesh": [4, 4, 1], "largest_force_eV_per_angstrom": 0.029, "relaxation_settled": true, "thickest_mixed_layer_angstrom": 0.0, "contact_atoms": 68, "contact_atoms_over_3.6_angstrom_from_the_semiconductors": 44, "structure_from_the_learned_potential": {"lattice_angstrom": [[8.028, 0.0, 0.0], [0.0, 8.028, 0.0], [-0.001, -4.011, 38.607]], "species": ["Ta", "Ta", "Ta", "Ta", "Ta", "Ta", "Ta", "Ta", "B", "B", "B", "B", "Ta", "Ta", "Ta", "Ta", "Ta", "Ta", "Ta", "Ta", "As", "As", "As", "As", "Al", "Al", "Al", "Al", "As", "As", "As", "As", "Al", "Al", "Al", "Al", "As", "As", "As", "As", "Al", "Al", "Al", "Al", "As", "As", "As", "As", "Al", "Al", "Al", "Al", "As", "As", "As", "As", "Al", "Al", "Al", "Al", "As", "As", "As", "As", "Al", "Al", "Al", "Al", "As", "As", "As", "As", "Al", "Al", "Al", "Al", "As", "As", "As", "As", "Al", "Al", "Al", "Al", "As", "As", "As", "As", "Ta", "Ta", "Ta", "Ta", "Ta", "Ta", "Ta", "Ta", "B", "B", "B", "B", "Ta", "Ta", "Ta", "Ta", "Ta", "Ta", "Ta", "Ta", "B", "B", "B", "B", "Ta", "Ta", "Ta", "Ta", "Ta", "Ta", "Ta", "Ta", "B", "B", "B", "B", "Ta", "Ta", "Ta", "Ta", "Ta", "Ta", "Ta", "Ta", "B", "B", "B", "B"], "cartesian_positions_angstrom": [[7.359, 4.012, -15.603], [3.345, 8.025, -15.603], [4.674, 4.011, -15.603], [0.66, 8.025, -15.603], [2.004, 5.355, -15.598], [6.018, 1.341, -15.598], [2.002, 2.67, -15.599], [6.016, 6.683, -15.599], [8.024, 2.004, -14.434], [4.01, 6.018, -14.434], [4.01, 2.005, -14.434], [8.024, 6.018, -14.435], [3.39, 4.009, -13.141], [0.622, 4.011, -13.143], [4.636, 8.025, -13.143], [7.404, 8.023, -13.141], [6.016, 2.638, -13.134], [2.002, 6.651, -13.134], [6.022, 5.389, -13.134], [2.008, 1.375, -13.134], [4.011, 6.018, -11.366], [8.025, 2.005, -11.366], [4.014, 1.998, -11.363], [8.028, 6.012, -11.363], [2.007, 2.013, -9.922], [6.021, 6.026, -9.923], [2.008, 6.014, -9.917], [6.022, 2.001, -9.917], [6.02, 8.026, -8.53], [2.007, 4.012, -8.53], [6.019, 4.014, -8.528], [2.006, 8.028, -8.527], [4.008, -0.0, -7.096], [4.018, 4.013, -7.096], [8.031, -0.0, -7.095], [8.022, 4.014, -7.096], [4.014, 6.02, -5.69], [4.014, 2.006, -5.69], [8.028, 6.02, -5.69], [8.027, 2.006, -5.69], [6.021, 2.007, -4.257], [6.021, 6.021, -4.257], [2.007, 2.007, -4.257], [2.007, 6.021, -4.257], [6.021, 4.014, -2.838], [6.021, 0.0, -2.838], [2.007, 4.014, -2.838], [2.007, 0.0, -2.838], [0.0, 0.0, -1.419], [0.0, 4.014, -1.419], [4.014, 0.0, -1.419], [4.014, 4.014, -1.419], [0.0, 2.007, 0.0], [0.0, 6.021, 0.0], [4.014, 2.007, 0.0], [4.014, 6.021, 0.0], [2.007, 6.021, 1.419], [2.007, 2.007, 1.419], [6.021, 6.021, 1.419], [6.021, 2.007, 1.419], [2.007, 0.0, 2.838], [2.007, 4.014, 2.838], [6.021, 0.0, 2.838], [6.021, 4.014, 2.838], [4.014, 4.014, 4.257], [4.014, 0.0, 4.257], [8.028, 4.014, 4.257], [8.028, 0.0, 4.257], [4.014, 6.02, 5.69], [4.014, 2.007, 5.69], [8.028, 6.02, 5.69], [8.028, 2.007, 5.69], [6.021, 6.026, 7.096], [6.021, 2.003, 7.095], [2.007, 6.017, 7.095], [2.007, 2.013, 7.095], [2.01, 4.014, 8.527], [6.023, 8.028, 8.527], [6.023, 4.014, 8.53], [2.009, 8.028, 8.53], [-0.002, 4.018, 9.918], [4.011, 0.004, 9.918], [0.008, 0.004, 9.919], [4.021, 4.018, 9.919], [8.024, 2.009, 11.366], [4.01, 6.023, 11.366], [4.007, 2.008, 11.366], [8.021, 6.022, 11.366], [7.39, 0.002, 13.131], [3.376, 4.016, 13.131], [4.64, 0.002, 13.132], [0.626, 4.016, 13.132], [2.002, 6.649, 13.139], [6.015, 2.635, 13.139], [2.002, 1.387, 13.14], [6.016, 5.401, 13.14], [8.021, 2.008, 14.433], [4.007, 6.021, 14.433], [4.008, 2.008, 14.434], [8.022, 6.022, 14.434], [4.672, 4.016, 15.593], [0.658, 0.002, 15.593], [7.356, 4.016, 15.596], [3.342, 0.002, 15.596], [6.014, 6.689, 15.6], [2.0, 2.675, 15.6], [6.015, 1.345, 15.6], [2.002, 5.358, 15.6], [4.008, 6.022, 16.793], [8.022, 2.008, 16.793], [4.008, 2.008, 16.792], [8.022, 6.022, 16.792], [4.672, 8.03, 18.06], [0.658, 4.016, 18.06], [6.014, 2.674, 18.062], [2.0, 6.688, 18.062], [3.343, 4.016, 18.061], [7.357, 0.002, 18.061], [2.002, 1.345, 18.064], [6.016, 5.358, 18.064], [4.008, 2.007, 19.302], [8.022, 6.021, 19.302], [4.009, 6.022, 19.301], [8.022, 2.008, 19.301], [4.673, 4.015, 20.54], [0.659, 8.029, 20.54], [6.014, 6.687, 20.543], [2.001, 2.673, 20.543], [3.343, 0.002, 20.541], [7.357, 4.016, 20.541], [2.002, 5.359, 20.543], [6.016, 1.345, 20.543], [4.009, 6.021, 21.814], [8.022, 2.007, 21.814], [4.009, 2.007, 21.814], [8.022, 6.021, 21.814]]}, "structure_relaxed_in_r2scan": {"lattice_angstrom": [[8.028, 0.0, 0.0], [0.0, 8.028, 0.0], [-0.003, -4.011, 38.578]], "species": ["Ta", "Ta", "Ta", "Ta", "Ta", "Ta", "Ta", "Ta", "B", "B", "B", "B", "Ta", "Ta", "Ta", "Ta", "Ta", "Ta", "Ta", "Ta", "As", "As", "As", "As", "Al", "Al", "Al", "Al", "As", "As", "As", "As", "Al", "Al", "Al", "Al", "As", "As", "As", "As", "Al", "Al", "Al", "Al", "As", "As", "As", "As", "Al", "Al", "Al", "Al", "As", "As", "As", "As", "Al", "Al", "Al", "Al", "As", "As", "As", "As", "Al", "Al", "Al", "Al", "As", "As", "As", "As", "Al", "Al", "Al", "Al", "As", "As", "As", "As", "Al", "Al", "Al", "Al", "As", "As", "As", "As", "Ta", "Ta", "Ta", "Ta", "Ta", "Ta", "Ta", "Ta", "B", "B", "B", "B", "Ta", "Ta", "Ta", "Ta", "Ta", "Ta", "Ta", "Ta", "B", "B", "B", "B", "Ta", "Ta", "Ta", "Ta", "Ta", "Ta", "Ta", "Ta", "B", "B", "B", "B", "Ta", "Ta", "Ta", "Ta", "Ta", "Ta", "Ta", "Ta", "B", "B", "B", "B"], "cartesian_positions_angstrom": [[7.352, 4.013, -15.612], [3.339, 8.027, -15.612], [4.684, 4.013, -15.612], [0.67, 8.027, -15.612], [2.005, 5.349, -15.61], [6.018, 1.336, -15.61], [2.005, 2.676, -15.61], [6.018, 6.69, -15.61], [8.025, 2.006, -14.443], [4.012, 6.02, -14.443], [4.012, 2.006, -14.444], [8.025, 6.02, -14.444], [3.381, 4.013, -13.156], [0.63, 4.012, -13.156], [4.644, 8.026, -13.156], [7.395, 8.027, -13.156], [6.02, 2.634, -13.152], [2.006, 6.648, -13.152], [6.018, 5.393, -13.15], [2.005, 1.38, -13.15], [4.012, 6.02, -11.367], [8.026, 2.006, -11.367], [4.013, 2.006, -11.367], [8.027, 6.019, -11.367], [2.006, 2.017, -9.928], [6.02, 6.03, -9.928], [2.006, 6.012, -9.926], [6.02, 1.998, -9.926], [6.02, 8.027, -8.518], [2.006, 4.014, -8.518], [6.02, 4.015, -8.526], [2.006, 8.028, -8.527], [4.008, -0.0, -7.104], [4.018, 4.014, -7.103], [8.032, -0.0, -7.103], [8.022, 4.014, -7.103], [4.014, 6.021, -5.679], [4.014, 2.007, -5.679], [8.027, 6.021, -5.679], [8.027, 2.007, -5.679], [6.021, 2.007, -4.257], [6.021, 6.021, -4.257], [2.007, 2.007, -4.257], [2.007, 6.021, -4.257], [6.021, 4.014, -2.838], [6.021, 0.0, -2.838], [2.007, 4.014, -2.838], [2.007, 0.0, -2.838], [0.0, 0.0, -1.419], [0.0, 4.014, -1.419], [4.014, 0.0, -1.419], [4.014, 4.014, -1.419], [0.0, 2.007, 0.0], [0.0, 6.021, 0.0], [4.014, 2.007, 0.0], [4.014, 6.021, 0.0], [2.007, 6.021, 1.419], [2.007, 2.007, 1.419], [6.021, 6.021, 1.419], [6.021, 2.007, 1.419], [2.007, 0.0, 2.838], [2.007, 4.014, 2.838], [6.021, 0.0, 2.838], [6.021, 4.014, 2.838], [4.014, 4.014, 4.257], [4.014, 0.0, 4.257], [8.028, 4.014, 4.257], [8.028, 0.0, 4.257], [4.014, 6.021, 5.68], [4.014, 2.007, 5.68], [8.027, 6.021, 5.68], [8.027, 2.007, 5.68], [6.02, 6.026, 7.105], [6.02, 2.003, 7.105], [2.006, 6.016, 7.105], [2.006, 2.013, 7.105], [2.007, 4.015, 8.529], [6.021, 8.028, 8.529], [6.02, 4.015, 8.52], [2.006, 8.028, 8.52], [-0.01, 4.016, 9.929], [4.004, 0.002, 9.929], [0.009, 0.002, 9.93], [4.023, 4.016, 9.93], [8.024, 2.01, 11.371], [4.01, 6.023, 11.371], [4.009, 2.008, 11.371], [8.023, 6.022, 11.371], [7.395, 0.002, 13.156], [3.381, 4.016, 13.156], [4.637, 0.002, 13.157], [0.623, 4.016, 13.157], [2.002, 6.654, 13.16], [6.016, 2.641, 13.16], [2.003, 1.378, 13.16], [6.016, 5.392, 13.16], [8.023, 2.009, 14.448], [4.009, 6.023, 14.448], [4.009, 2.009, 14.448], [8.023, 6.023, 14.448], [4.679, 4.016, 15.615], [0.665, 0.002, 15.615], [7.352, 4.016, 15.615], [3.339, 0.002, 15.615], [6.016, 6.695, 15.618], [2.002, 2.682, 15.618], [6.016, 1.336, 15.617], [2.002, 5.35, 15.617], [4.009, 6.023, 16.79], [8.022, 2.009, 16.79], [4.009, 2.009, 16.789], [8.022, 6.023, 16.789], [4.665, 8.03, 18.066], [0.651, 4.016, 18.066], [6.016, 2.665, 18.065], [2.002, 6.679, 18.065], [3.353, 4.016, 18.066], [7.367, 0.002, 18.066], [2.002, 1.353, 18.065], [6.016, 5.366, 18.065], [4.009, 2.009, 19.293], [8.022, 6.023, 19.293], [4.008, 6.023, 19.292], [8.022, 2.009, 19.292], [4.665, 4.016, 20.52], [0.651, 8.03, 20.52], [6.015, 6.678, 20.518], [2.001, 2.664, 20.518], [3.352, 0.002, 20.519], [7.366, 4.016, 20.519], [2.002, 5.367, 20.518], [6.015, 1.353, 20.518], [4.008, 6.023, 21.796], [8.022, 2.009, 21.797], [4.008, 2.009, 21.795], [8.022, 6.023, 21.795]]}}, {"contact_face": "(110)", "contact_strains_percent": [-1.0, -1.9], "area_angstrom2": 96.7, "formula": "Al48As55B30Ta67", "electron_barrier_eV": 0.78, "hole_barrier_eV": 1.22, "interface_energy_J_per_m2": 1.66, "rough_electron_barriers_at_the_semiconductors_upper_and_lower_faces_from_the_field_in_its_middle_eV": [1.0, 0.55], "k_mesh": [4, 2, 1], "largest_force_eV_per_angstrom": 0.092, "relaxation_settled": true, "thickest_mixed_layer_angstrom": 0.0, "contact_atoms": 97, "contact_atoms_over_3.6_angstrom_from_the_semiconductors": 64, "structure_from_the_learned_potential": {"lattice_angstrom": [[-8.028, 0.0, 0.0], [-4.014, -12.041, 0.0], [3.447, -0.384, 37.825]], "species": ["Ta", "Ta", "Ta", "Ta", "Ta", "B", "B", "B", "B", "B", "B", "B", "B", "B", "B", "Ta", "Ta", "Ta", "Ta", "Ta", "Ta", "Ta", "Ta", "Ta", "Ta", "Ta", "Ta", "Ta", "As", "As", "As", "As", "As", "As", "As", "Al", "Al", "Al", "Al", "Al", "Al", "As", "As", "As", "As", "As", "As", "Al", "Al", "Al", "Al", "Al", "Al", "As", "As", "As", "As", "As", "As", "Al", "Al", "Al", "Al", "Al", "Al", "As", "As", "As", "As", "As", "As", "Al", "Al", "Al", "Al", "Al", "Al", "As", "As", "As", "As", "As", "As", "Al", "Al", "Al", "Al", "Al", "Al", "As", "As", "As", "As", "As", "As", "Al", "Al", "Al", "Al", "Al", "Al", "As", "As", "As", "As", "As", "As", "Al", "Al", "Al", "Al", "Al", "Al", "As", "As", "As", "As", "As", "As", "Al", "Al", "Al", "Al", "Al", "Al", "As", "As", "As", "As", "As", "As", "Ta", "Ta", "Ta", "Ta", "Ta", "Ta", "Ta", "Ta", "Ta", "Ta", "Ta", "Ta", "Ta", "Ta", "B", "B", "B", "B", "B", "B", "B", "B", "B", "B", "Ta", "Ta", "Ta", "Ta", "Ta", "Ta", "Ta", "Ta", "Ta", "Ta", "Ta", "Ta", "Ta", "Ta", "Ta", "Ta", "Ta", "Ta", "Ta", "Ta", "B", "B", "B", "B", "B", "B", "B", "B", "B", "B", "Ta", "Ta", "Ta", "Ta", "Ta", "Ta", "Ta", "Ta", "Ta", "Ta", "Ta", "Ta", "Ta", "Ta", "Ta"], "cartesian_positions_angstrom": [[-3.699, -10.464, -15.535], [-3.701, -5.63, -15.53], [-7.74, -3.232, -15.496], [-7.722, -8.047, -15.506], [-3.725, -0.817, -15.496], [-5.601, -8.942, -15.018], [-5.601, -7.152, -15.017], [-5.627, -11.987, -14.941], [-5.627, -4.103, -14.942], [-1.633, -1.783, -14.83], [-5.647, -2.266, -14.831], [-9.622, -11.382, -14.791], [-9.623, -4.716, -14.791], [-9.602, -6.568, -14.793], [-9.601, -9.528, -14.797], [-3.48, -8.049, -14.249], [-7.563, -0.835, -14.109], [-3.552, -3.215, -14.112], [-7.397, -5.677, -14.022], [-7.397, -10.417, -14.021], [-8.999, -3.272, -12.923], [-4.986, -0.783, -12.915], [-8.864, -8.049, -12.919], [-5.922, -8.045, -12.902], [-10.559, -10.393, -12.823], [-2.531, -5.698, -12.817], [-6.241, -3.353, -12.82], [-2.225, -0.698, -12.818], [-5.174, -10.46, -12.158], [-5.171, -5.628, -12.153], [-3.326, -8.046, -11.616], [-3.608, -2.656, -11.496], [-7.638, -1.401, -11.493], [-8.29, -5.517, -11.463], [-8.294, -10.571, -11.463], [-10.289, -9.975, -9.997], [-2.267, -6.082, -9.999], [-5.726, -1.928, -9.976], [-1.716, -2.085, -9.965], [-6.272, -10.133, -9.968], [-6.269, -5.933, -9.963], [-6.118, -8.032, -8.635], [-5.998, -3.947, -8.543], [-1.988, -0.067, -8.536], [-9.996, -11.987, -8.514], [-1.959, -4.072, -8.514], [-10.032, -8.027, -8.494], [-4.073, -8.027, -7.151], [-3.983, -3.994, -7.106], [-8.002, -0.018, -7.101], [-7.999, -4.007, -7.089], [-3.994, -0.006, -7.088], [-8.035, -8.028, -7.076], [-8.015, -6.016, -5.682], [-8.03, -2.009, -5.676], [-4.025, -6.024, -5.714], [-4.017, -2.007, -5.677], [-8.016, -10.04, -5.681], [-4.024, -10.03, -5.712], [-6.021, -10.034, -4.257], [-6.021, -6.021, -4.257], [-10.034, -10.034, -4.257], [-2.007, -6.021, -4.257], [-2.007, -2.007, -4.257], [-6.021, -2.007, -4.257], [-6.021, -8.028, -2.838], [-6.021, -4.014, -2.838], [-10.034, -8.028, -2.838], [-2.007, -4.014, -2.838], [-2.007, 0.0, -2.838], [-6.021, 0.0, -2.838], [-4.014, -12.041, -1.419], [-4.014, -8.028, -1.419], [-8.028, -12.041, -1.419], [-8.028, -8.028, -1.419], [-8.028, -4.014, -1.419], [-4.014, -4.014, -1.419], [-4.014, -10.034, 0.0], [-4.014, -6.021, 0.0], [-8.028, -10.034, 0.0], [-8.028, -6.021, 0.0], [-8.028, -2.007, 0.0], [-4.014, -2.007, 0.0], [-6.021, -2.007, 1.419], [-10.034, -10.034, 1.419], [-2.007, -2.007, 1.419], [-6.021, -10.034, 1.419], [-6.021, -6.021, 1.419], [-2.007, -6.021, 1.419], [-10.034, -12.041, 2.838], [-10.034, -8.028, 2.838], [-6.021, -12.041, 2.838], [-6.021, -8.028, 2.838], [-6.021, -4.014, 2.838], [-2.007, -4.014, 2.838], [-4.014, -4.014, 4.257], [-8.028, -12.041, 4.257], [-8.028, -4.014, 4.257], [-4.014, -12.041, 4.257], [-4.014, -8.028, 4.257], [-8.028, -8.028, 4.257], [-3.988, -1.995, 5.731], [-8.01, -10.05, 5.7], [-8.01, -1.991, 5.7], [-3.986, -10.046, 5.73], [-4.053, -6.021, 5.664], [-8.072, -6.021, 5.579], [-10.029, -6.02, 7.003], [-6.12, -6.02, 6.998], [-6.012, -10.069, 7.149], [-6.014, -1.971, 7.152], [-9.989, -10.085, 7.168], [-1.962, -1.954, 7.167], [-6.17, -4.056, 8.44], [-6.164, -7.986, 8.437], [-1.989, -4.057, 8.457], [-10.014, -7.983, 8.459], [-5.89, -12.011, 8.688], [-5.886, -0.028, 8.689], [-4.098, -7.346, 9.57], [-4.1, -4.689, 9.57], [-8.087, -7.7, 10.028], [-8.095, -4.342, 10.031], [-11.868, -11.895, 10.222], [-3.837, -0.14, 10.229], [-8.152, -9.992, 11.338], [-8.146, -2.042, 11.345], [-9.796, -6.022, 11.513], [-6.679, -6.023, 11.509], [-4.188, -3.258, 11.512], [-4.189, -8.781, 11.514], [-4.22, -6.023, 12.332], [-5.593, -10.81, 12.61], [-5.594, -1.235, 12.614], [-9.66, -8.282, 12.748], [-1.63, -3.76, 12.749], [-10.898, -10.792, 12.802], [-2.868, -1.253, 12.803], [-6.76, -8.28, 12.85], [-6.763, -3.766, 12.853], [-8.327, -6.023, 13.909], [-8.291, -10.834, 13.929], [-8.292, -1.212, 13.933], [-4.244, -3.629, 14.081], [-4.244, -8.417, 14.084], [-6.205, -11.78, 14.681], [-6.206, -0.266, 14.682], [-6.2, -2.165, 14.692], [-6.198, -9.881, 14.691], [-10.196, -9.377, 14.76], [-2.168, -2.667, 14.762], [-6.18, -5.106, 14.784], [-6.179, -6.941, 14.786], [-2.16, -4.546, 14.844], [-10.188, -7.497, 14.846], [-8.094, -8.425, 15.389], [-8.094, -3.619, 15.391], [-4.11, -1.2, 15.389], [-4.111, -10.844, 15.388], [-4.069, -6.022, 15.419], [-6.865, -6.022, 16.871], [-2.838, -8.437, 16.893], [-6.87, -10.838, 16.833], [-6.871, -1.207, 16.835], [-2.844, -3.605, 16.892], [-5.527, -3.613, 16.732], [-9.524, -6.019, 16.724], [-5.523, -8.432, 16.731], [-9.539, -10.848, 16.696], [-1.514, -1.199, 16.707], [-4.267, -6.018, 18.16], [-8.27, -8.434, 18.159], [-4.275, -10.843, 18.162], [-4.274, -1.207, 18.162], [-8.282, -3.606, 18.169], [-6.19, -4.569, 18.866], [-10.203, -6.959, 18.851], [-6.186, -9.396, 18.857], [-6.192, 0.244, 18.839], [-2.18, -2.14, 18.856], [-6.183, -7.475, 18.86], [-10.204, -9.913, 18.838], [-2.181, -0.249, 18.854], [-6.197, -2.665, 18.859], [-2.173, -5.069, 18.858], [-8.109, -6.021, 19.553], [-4.098, -8.434, 19.539], [-8.112, -10.843, 19.544], [-8.116, -1.205, 19.54], [-4.103, -3.607, 19.546], [-6.843, -8.431, 20.988], [-10.867, -10.849, 20.981], [-2.852, -1.19, 21.0], [-6.865, -3.626, 21.003], [-2.839, -6.011, 20.99], [-5.504, -6.023, 20.88], [-9.522, -8.433, 20.757], [-5.504, -10.839, 20.875], [-5.525, -1.226, 20.828], [-1.511, -3.59, 20.827]]}, "structure_relaxed_in_r2scan": {"lattice_angstrom": [[-8.028, 0.0, 0.0], [-4.014, -12.041, 0.0], [3.39, -0.388, 37.809]], "species": ["Ta", "Ta", "Ta", "Ta", "Ta", "B", "B", "B", "B", "B", "B", "B", "B", "B", "B", "Ta", "Ta", "Ta", "Ta", "Ta", "Ta", "Ta", "Ta", "Ta", "Ta", "Ta", "Ta", "Ta", "As", "As", "As", "As", "As", "As", "As", "Al", "Al", "Al", "Al", "Al", "Al", "As", "As", "As", "As", "As", "As", "Al", "Al", "Al", "Al", "Al", "Al", "As", "As", "As", "As", "As", "As", "Al", "Al", "Al", "Al", "Al", "Al", "As", "As", "As", "As", "As", "As", "Al", "Al", "Al", "Al", "Al", "Al", "As", "As", "As", "As", "As", "As", "Al", "Al", "Al", "Al", "Al", "Al", "As", "As", "As", "As", "As", "As", "Al", "Al", "Al", "Al", "Al", "Al", "As", "As", "As", "As", "As", "As", "Al", "Al", "Al", "Al", "Al", "Al", "As", "As", "As", "As", "As", "As", "Al", "Al", "Al", "Al", "Al", "Al", "As", "As", "As", "As", "As", "As", "Ta", "Ta", "Ta", "Ta", "Ta", "Ta", "Ta", "Ta", "Ta", "Ta", "Ta", "Ta", "Ta", "Ta", "B", "B", "B", "B", "B", "B", "B", "B", "B", "B", "Ta", "Ta", "Ta", "Ta", "Ta", "Ta", "Ta", "Ta", "Ta", "Ta", "Ta", "Ta", "Ta", "Ta", "Ta", "Ta", "Ta", "Ta", "Ta", "Ta", "B", "B", "B", "B", "B", "B", "B", "B", "B", "B", "Ta", "Ta", "Ta", "Ta", "Ta", "Ta", "Ta", "Ta", "Ta", "Ta", "Ta", "Ta", "Ta", "Ta", "Ta"], "cartesian_positions_angstrom": [[-3.642, -10.457, -15.554], [-3.642, -5.62, -15.547], [-7.665, -3.221, -15.491], [-7.663, -8.04, -15.486], [-3.648, -0.813, -15.497], [-5.566, -8.975, -15.012], [-5.565, -7.111, -15.009], [-5.572, -11.933, -14.933], [-5.574, -4.144, -14.936], [-1.572, -1.82, -14.852], [-5.587, -2.217, -14.85], [-9.595, -11.412, -14.815], [-9.592, -4.669, -14.816], [-9.576, -6.607, -14.813], [-9.576, -9.475, -14.813], [-3.47, -8.04, -14.273], [-7.521, -0.814, -14.126], [-3.505, -3.216, -14.14], [-7.368, -5.656, -14.008], [-7.373, -10.426, -14.008], [-8.953, -3.293, -12.94], [-4.94, -0.748, -12.932], [-8.872, -8.038, -12.91], [-5.888, -8.041, -12.9], [-10.555, -10.393, -12.858], [-2.531, -5.679, -12.858], [-6.183, -3.318, -12.84], [-2.171, -0.725, -12.838], [-5.208, -10.47, -12.127], [-5.211, -5.614, -12.125], [-3.384, -8.036, -11.606], [-3.626, -2.645, -11.489], [-7.657, -1.402, -11.481], [-8.334, -5.558, -11.439], [-8.332, -10.509, -11.439], [-10.248, -9.939, -9.986], [-2.216, -6.12, -9.981], [-5.777, -1.961, -9.99], [-1.761, -2.054, -9.982], [-6.297, -10.126, -9.972], [-6.303, -5.938, -9.97], [-6.112, -8.032, -8.622], [-6.025, -3.96, -8.533], [-2.014, -0.054, -8.527], [-10.013, -11.996, -8.543], [-1.983, -4.062, -8.539], [-10.046, -8.031, -8.467], [-4.089, -8.029, -7.131], [-4.001, -3.991, -7.114], [-8.014, -0.025, -7.112], [-8.025, -4.017, -7.087], [-4.017, 0.002, -7.086], [-8.025, -8.029, -7.069], [-8.019, -6.02, -5.671], [-8.034, -2.011, -5.676], [-4.024, -6.018, -5.706], [-4.02, -2.005, -5.676], [-8.02, -10.037, -5.67], [-4.024, -10.038, -5.705], [-6.021, -10.034, -4.257], [-6.021, -6.021, -4.257], [-10.034, -10.034, -4.257], [-2.007, -6.021, -4.257], [-2.007, -2.007, -4.257], [-6.021, -2.007, -4.257], [-6.021, -8.028, -2.838], [-6.021, -4.014, -2.838], [-10.034, -8.028, -2.838], [-2.007, -4.014, -2.838], [-2.007, 0.0, -2.838], [-6.021, 0.0, -2.838], [-4.014, -12.041, -1.419], [-4.014, -8.028, -1.419], [-8.028, -12.041, -1.419], [-8.028, -8.028, -1.419], [-8.028, -4.014, -1.419], [-4.014, -4.014, -1.419], [-4.014, -10.034, 0.0], [-4.014, -6.021, 0.0], [-8.028, -10.034, 0.0], [-8.028, -6.021, 0.0], [-8.028, -2.007, 0.0], [-4.014, -2.007, 0.0], [-6.021, -2.007, 1.419], [-10.034, -10.034, 1.419], [-2.007, -2.007, 1.419], [-6.021, -10.034, 1.419], [-6.021, -6.021, 1.419], [-2.007, -6.021, 1.419], [-10.034, -12.041, 2.838], [-10.034, -8.028, 2.838], [-6.021, -12.041, 2.838], [-6.021, -8.028, 2.838], [-6.021, -4.014, 2.838], [-2.007, -4.014, 2.838], [-4.014, -4.014, 4.257], [-8.028, -12.041, 4.257], [-8.028, -4.014, 4.257], [-4.014, -12.041, 4.257], [-4.014, -8.028, 4.257], [-8.028, -8.028, 4.257], [-3.966, -1.995, 5.719], [-7.992, -10.051, 5.696], [-7.995, -1.99, 5.696], [-3.968, -10.047, 5.719], [-4.042, -6.02, 5.655], [-8.062, -6.021, 5.571], [-10.015, -6.02, 6.999], [-6.11, -6.021, 6.991], [-5.986, -10.077, 7.146], [-5.986, -1.967, 7.141], [-9.968, -10.105, 7.17], [-1.941, -1.934, 7.176], [-6.153, -4.054, 8.424], [-6.154, -7.988, 8.423], [-1.968, -4.054, 8.453], [-9.997, -7.988, 8.452], [-5.818, -11.993, 8.713], [-5.82, -0.048, 8.7], [-4.083, -7.361, 9.57], [-4.082, -4.682, 9.569], [-8.074, -7.73, 10.016], [-8.073, -4.313, 10.019], [-11.765, -11.932, 10.276], [-3.756, -0.109, 10.271], [-8.223, -9.95, 11.324], [-8.203, -2.09, 11.33], [-9.823, -6.021, 11.516], [-6.718, -6.023, 11.512], [-4.237, -3.286, 11.528], [-4.244, -8.76, 11.528], [-4.277, -6.024, 12.347], [-5.616, -10.82, 12.638], [-5.617, -1.222, 12.642], [-9.706, -8.268, 12.767], [-1.671, -3.773, 12.768], [-10.932, -10.792, 12.816], [-2.907, -1.249, 12.816], [-6.791, -8.302, 12.847], [-6.786, -3.747, 12.848], [-8.325, -6.024, 13.877], [-8.312, -10.843, 13.947], [-8.305, -1.201, 13.949], [-4.252, -3.639, 14.1], [-4.253, -8.403, 14.103], [-6.232, -11.837, 14.694], [-6.234, -0.209, 14.698], [-6.222, -2.193, 14.708], [-6.224, -9.855, 14.705], [-10.218, -9.419, 14.773], [-2.189, -2.622, 14.77], [-6.189, -5.037, 14.794], [-6.186, -7.004, 14.792], [-2.181, -4.567, 14.854], [-10.208, -7.473, 14.856], [-8.134, -8.421, 15.392], [-8.137, -3.62, 15.395], [-4.159, -1.202, 15.398], [-4.159, -10.841, 15.4], [-4.11, -6.021, 15.44], [-6.89, -6.019, 16.828], [-2.856, -8.444, 16.876], [-6.886, -10.84, 16.819], [-6.886, -1.208, 16.822], [-2.856, -3.594, 16.874], [-5.548, -3.61, 16.758], [-9.544, -6.017, 16.73], [-5.547, -8.432, 16.758], [-9.556, -10.856, 16.722], [-1.53, -1.19, 16.723], [-4.257, -6.019, 18.153], [-8.261, -8.434, 18.15], [-4.265, -10.839, 18.158], [-4.264, -1.205, 18.162], [-8.269, -3.608, 18.168], [-6.208, -4.623, 18.856], [-10.222, -6.998, 18.836], [-6.203, -9.457, 18.848], [-6.21, 0.199, 18.837], [-2.195, -2.182, 18.844], [-6.202, -7.405, 18.849], [-10.223, -9.868, 18.831], [-2.196, -0.197, 18.846], [-6.212, -2.608, 18.853], [-2.19, -5.023, 18.849], [-8.158, -6.021, 19.545], [-4.143, -8.431, 19.538], [-8.161, -10.842, 19.532], [-8.158, -1.198, 19.531], [-4.143, -3.612, 19.539], [-6.86, -8.432, 20.94], [-10.89, -10.847, 20.957], [-2.862, -1.185, 20.969], [-6.876, -3.624, 20.97], [-2.858, -6.012, 20.961], [-5.516, -6.02, 20.887], [-9.551, -8.431, 20.765], [-5.518, -10.836, 20.885], [-5.542, -1.223, 20.841], [-1.533, -3.586, 20.835]]}}], "notes_on_the_results": {"notes": ["in cells 1 and 2 the two interfaces together are rich in the semiconductor's anions, as the search could choose among a face's endings and add atoms; a real contact with fewer to draw on could have another barrier", "the chemical potentials given are in the middle of the range that the two crystals allow; the search could add or remove atoms at those, as if from a reservoir, and the interface energy includes what that gained; had the two crystals been their only source, with pure elements left over, the same cells would give about 2.2 J/m², or less if those elements reacted in turn"]}, "run_times": ["structure search with the learned potential PET-MAD, 5 runs (136 to 201 atoms): 662 to 1,380 s each on 16 vCPUs (AMD EPYC, Intel Xeon).", "r²SCAN relaxation in our DFT code, 2 runs (136 to 200 atoms): 126 to 466 s each on 16 vCPUs (AMD EPYC, Intel Xeon).", "r²SCAN single point in our DFT code (136 atoms): 715 s on 16 vCPUs (Intel Xeon).", "r²SCAN single point in our DFT code (200 atoms): 103 s on 60 vCPUs (AMD EPYC)."]}